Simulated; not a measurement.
{"step": "Si–Si + HF → Si–F + H–Si", "site": "a vacancy of O", "place": "0.1 Å into the amorphous SiO₂ from interface 1, strained Si₀.₅Ge₀.₅(001) under SiO₂", "stack": "SiO₂ on strained Si₀.₅Ge₀.₅(001)", "series": ["the reactions of one O vacancy (at O203, a vacancy of O) in a stack of SiO₂ on strained Si₀.₅Ge₀.₅(001), by the reagent", "the step Si–Si + HF → Si–F + H–Si, at the O vacancy of amorphous SiO₂ in a stack of SiO₂ on strained Si₀.₅Ge₀.₅(001), by its depth at interface 1, strained Si₀.₅Ge₀.₅(001) under SiO₂", "Si–Si + HF → Si–F + H–Si, at the vacancy that O203 leaves in a stack of SiO₂ on Si(001) (model 3), and in stacks of the same bonding, by the channel's share of Ge"], "model": "The clean cell has 208 atoms and is 10.9 × 10.9 Å in the plane. It repeats 18 Å of Si₀.₅Ge₀.₅ and 12 Å of amorphous SiO₂, with no vacuum. In the plane the Si₀.₅Ge₀.₅ has r²SCAN's lattice constant of Si (a = 5.444 Å). The alloy is ordered, but its atoms that bond to the film's anions are all Si, and so are those that bear H. Its band edges are those of a 16-atom cell, which in r²SCAN lay within 0.06 eV (about 10% of the gap) of the mean of six random 64-atom ones. The film is one small, fully bonded network of about 2.2 g/cm³, which stands in for the glass. The channel's atoms with one, two and three bonds to O number 2, 5 and 2 at interface 1, and 2, 5 and 0 at interface 2. The cell has the bonds of a model of SiO₂ on Si(001). That is one of 48 networks that were annealed by switching bonds under a model of springs, with six H atoms on chosen sorts of site. The learned potential PET-MAD relaxed the lowest, and r²SCAN chose among eight for a low energy, a clean gap, a small field in the channel and a usual density. The cell was aged until 47 anneals and pushes with PET-MAD proposed nothing that r²SCAN put 0.01 eV lower. r²SCAN then relaxed its atoms and its period. A real interface has many local structures, and this is only one. The disorder of so small a cell leaves a built-in field of about 0.5 V/nm in the film, in HSE06, which shifts its levels with depth.", "method": "Plane-wave PAW DFT in our DFT code, with waves that fade out about a cutoff of 510 eV and end at 561, the one k-point (¼, ¼, ¼) and 0.01 eV of Gaussian smearing. A model of springs sketched routes for this step, with its possible partners and the sides from which they meet. A learned potential followed those, and proposed 3 routes. The meta-GGA r²SCAN took a single point at each one's top, and relaxed the ends of each, with all atoms free in a fixed lattice. It ran a climbing-image nudged elastic band of five inner images on 3 of them, and the one with about the lowest top is given, with a preference for the named bonds and for low ends. The screened hybrid HSE06 then relaxed that route's ends and band again. The values in the double range-separated hybrid HISS are single points on HSE06's structures. The values in r²SCAN+rVV10 and the GGA RPBE are single points on r²SCAN's structures. The periodic images of each stage's fitted dipole are removed by this study's own model of layered dielectrics. Every functional's start, top and end were solved with a search for lower electronic states. This is one step at one site of one model, and another mechanism can be lower. The energies have no vibrations, tunnelling or temperature.", "known_errors": "Against 10 measured activation energies of H₂'s reaction with dangling bonds and of the H's loss, with zero-point terms, HSE06 was 0.35 eV off on average (16% of their size). That missed our marks, but beat predicting no change between like cases. The others' mean misses were: HISS 0.36 eV (17%), r²SCAN 0.39 eV (18%). At the Si and Ge of a channel, its barriers counted from H₂ in the gas were on average 0.33 eV too low (21%), and its energies to free an H atom 0.48 eV too high (18%). Some of the measured barriers count from H₂ dissolved in the oxide, which could move that first error by 0.1 eV (6%) either way. Those are all in Si, SiGe, SiC or SiO₂, and no other material's, passivant's or step's energy was checked. In 162 cases drawn at random, a wider search from another seed found a top over 0.1 eV lower in r²SCAN for 11, by up to 1.05 eV (65% of its barrier). In 124 cases, VASP's r²SCAN barrier on the same structures differed by 0.01 eV on average (0.9%). A site alone was relaxed once from the clean stack's structure, with no search for lower forms. ", "conventions": "The reaction energy is the end's less the start's. Each is this route's own local minimum, with the reactants or the products side by side, and their lowest form can lie well under it. Atoms keep their numbers in the clean stack, but for added ones and the site's own H, which follow those, and z runs across the layers. Each near atom is given in one periodic image, so a bond may cross the cell's edge. An IAO charge is an atom's charge in our DFT code's intrinsic atomic orbitals.", "bonds_in_HSE06": {"broken": ["Si98–Si123", "F209–H210"], "formed": ["Si98–H210", "Si123–F209"]}, "barrier_eV": {"HSE06": 1.72, "HISS": 1.83, "r²SCAN": 1.59, "RPBE": 1.62}, "reverse_barrier_eV": {"HSE06": 2.97, "HISS": 3.3, "r²SCAN": 2.88, "RPBE": 2.37}, "reaction_energy_eV": {"HSE06": -1.25, "HISS": -1.48, "r²SCAN": -1.29, "RPBE": -0.76}, "agreement_of_the_functionals": {"spread_of_the_barrier": "0.24 eV, or 14% of HSE06's barrier", "all_give_the_reaction_energy_one_sign": true}, "paths": {"HSE06": {"distance_along_it_angstrom": [0.0, 1.15, 2.27, 3.62, 4.91, 6.33, 7.56], "uncorrected_energy_eV": [0.0, 0.6, 1.72, -0.01, -0.76, -1.13, -1.25], "lengths_angstrom": {"Si98–Si123": [2.49, 2.61, 2.94, 3.37, 3.49, 3.63, 3.79], "Si98–H210": [2.98, 2.29, 1.75, 1.48, 1.47, 1.47, 1.47], "Si123–F209": [2.89, 2.73, 2.07, 1.64, 1.61, 1.6, 1.59], "F209–H210": [0.95, 0.94, 1.23, 1.98, 2.14, 2.23, 2.29]}}, "r²SCAN": {"distance_along_it_angstrom": [0.0, 0.98, 2.24, 3.47, 4.82, 6.36, 7.67], "uncorrected_energy_eV": [0.0, 0.49, 1.59, 0.01, -0.78, -1.17, -1.29], "lengths_angstrom": {"Si98–Si123": [2.49, 2.58, 2.94, 3.3, 3.47, 3.62, 3.79], "Si98–H210": [2.98, 2.37, 1.75, 1.5, 1.48, 1.47, 1.47], "Si123–F209": [2.87, 2.76, 2.13, 1.66, 1.62, 1.61, 1.59], "F209–H210": [0.96, 0.94, 1.26, 1.98, 2.15, 2.24, 2.29]}}}, "hydrogen's_vibrations_in_r²SCAN": {"moving_atoms_with_all_others_held": ["H210"], "harmonic_modes_per_cm": {"start": [799, 899, 3103], "top": ["920i", 835, 1355], "end": [657, 922, 2285]}, "zero_point_energy_to_add_eV": {"barrier": {"H": -0.162, "D": -0.115}, "reverse_barrier": {"H": -0.104, "D": -0.073}, "reaction_energy": {"H": -0.058, "D": -0.041}}}, "rates": {"about": "Estimates as (kT/h) exp(−barrier/kT), with any zero-point term above, and with no entropy or tunnelling. They are for atoms that already lie as at that end, so the supply of a reactant isn't in them. A barrier under 0.15 eV has none, nor has a path with no top between its ends, or an end that is held or that lies over a dip. The isotope ratio is from the harmonic partition functions of the modes above. An error of 0.1 eV is a factor of 18 at 125 °C, and of 6 at 400 °C.", "forward at 125 °C": {"log10_per_second": {"HSE06": -6.8, "HISS": -8.2, "r²SCAN": -5.2, "RPBE": -5.5}, "spread_in_decades": 3.0, "rate_over_that_with_D_for_every_moving_H": 4.2}, "forward at 400 °C": {"log10_per_second": {"HSE06": 1.5, "HISS": 0.7, "r²SCAN": 2.5, "RPBE": 2.2}, "spread_in_decades": 1.8, "rate_over_that_with_D_for_every_moving_H": 2.4}, "reverse at 125 °C": {"log10_per_second": {"HSE06": -23.4, "HISS": -27.5, "r²SCAN": -22.2, "RPBE": -15.8}, "spread_in_decades": 11.7, "rate_over_that_with_D_for_every_moving_H": 2.6}, "reverse at 400 °C": {"log10_per_second": {"HSE06": -8.3, "HISS": -10.8, "r²SCAN": -7.6, "RPBE": -3.8}, "spread_in_decades": 7.0, "rate_over_that_with_D_for_every_moving_H": 1.9}}, "electrons_in_HSE06": {"gap of Si₀.₅Ge₀.₅, eV": 0.74, "start": {"iao_charges": {"F209": -0.52, "H210": 0.44, "Si123": 1.46, "Si98": 0.48}}, "top": {"iao_charges": {"F209": -0.56, "H210": 0.16, "Si123": 1.64, "Si98": 0.55}}, "end": {"iao_charges": {"F209": -0.55, "H210": -0.12, "Si123": 1.88, "Si98": 0.72}}}, "ends_in_HSE06": {"start": [{"atom": "F209", "bonds_angstrom": {"H210": 0.954}}, {"atom": "H210", "bonds_angstrom": {"F209": 0.954}}, {"atom": "Si123", "bonds_angstrom": {"O188": 1.611, "O171": 1.635, "O152": 1.653, "Si98": 2.489}, "bond_angles_degrees": [105.5, 105.8, 108.4, 110.8, 111.9, 114.0]}, {"atom": "Si98", "bonds_angstrom": {"O208": 1.688, "Ge95": 2.318, "Si90": 2.349, "Si123": 2.489}, "bond_angles_degrees": [98.1, 99.3, 108.0, 110.1, 118.9, 122.2]}], "end": [{"atom": "F209", "bonds_angstrom": {"Si123": 1.589}}, {"atom": "H210", "bonds_angstrom": {"Si98": 1.466}}, {"atom": "Si123", "bonds_angstrom": {"F209": 1.589, "O188": 1.595, "O171": 1.608, "O152": 1.614}, "bond_angles_degrees": [99.2, 101.2, 108.7, 109.9, 113.4, 123.7]}, {"atom": "Si98", "bonds_angstrom": {"H210": 1.466, "O208": 1.638, "Si90": 2.294, "Ge95": 2.323}, "bond_angles_degrees": [101.8, 104.7, 107.1, 108.8, 113.4, 119.9]}]}, "near_atoms_in_HSE06_angstrom": {"start": {"H210": [-1.33, -1.25, 0.11], "F209": [-0.55, -1.69, 0.46], "Si98": [-0.18, 1.3, -0.9], "Si123": [1.48, 0.36, 0.7], "O108": [-2.36, -0.5, -0.72], "O188": [0.89, 0.09, 2.17], "Si90": [-1.5, -0.17, -2.17], "O171": [2.14, -1.03, 0.14], "O208": [-1.41, 2.35, -0.41], "O152": [2.75, 1.4, 0.9], "Si127": [0.04, -0.81, 3.21], "O157": [-1.49, -0.34, 3.16], "Si101": [2.7, -2.0, -1.04], "Ge95": [1.26, 2.48, -2.28], "O172": [0.1, -2.39, 2.9], "H106": [-1.67, -3.65, -0.5], "Ge93": [1.03, -3.23, -2.25], "Si97": [-3.87, -1.15, -0.73], "Si99": [-2.65, 3.28, -0.97], "Si125": [3.38, 2.88, 1.17], "Si85": [2.46, 0.94, -3.7], "O107": [-3.54, -2.26, -1.86], "Si94": [3.79, -0.58, -2.53], "O174": [1.34, -4.22, 1.32], "Si100": [-0.63, -4.52, -1.09], "O197": [-4.29, -1.93, 0.62], "Ge103": [2.35, 4.05, -0.7], "Si135": [1.04, -3.68, 2.82], "Si81": [-2.94, 0.88, -3.76], "H109": [4.93, 0.82, 0.11], "Ge84": [-0.28, 3.59, -3.8], "Si102": [-5.46, 0.44, -1.22], "O173": [4.68, -2.07, 2.54]}, "top, those over 0.1 Å from the start": {"H210": [0.0, 0.0, 0.0], "F209": [0.03, -1.16, 0.41], "Si98": [-0.29, 1.37, -1.05], "Si123": [1.6, 0.13, 0.83], "O188": [1.1, 0.05, 2.35], "O171": [2.48, -1.1, 0.26], "O157": [-1.4, -0.26, 3.12], "Si101": [2.8, -2.04, -1.04], "H106": [-1.56, -3.52, -0.42]}, "end, those over 0.1 Å from the start": {"H210": [-0.24, 0.72, 0.23], "F209": [1.97, 0.68, -0.39], "Si98": [-0.53, 1.36, -1.06], "Si123": [2.37, 0.07, 1.02], "O108": [-2.34, -0.59, -0.79], "O188": [1.17, 0.07, 2.07], "Si90": [-1.62, -0.25, -2.28], "O171": [2.71, -1.43, 0.57], "O208": [-1.65, 2.48, -0.62], "O152": [3.48, 1.14, 1.51], "Si127": [0.19, -0.77, 3.06], "O157": [-1.29, -0.18, 2.95], "Si101": [2.85, -2.11, -0.94], "Ge95": [1.16, 2.43, -2.24], "O172": [0.19, -2.32, 2.62], "H106": [-1.44, -3.67, -0.28], "Si99": [-2.83, 3.45, -1.15], "Si125": [3.64, 2.77, 1.4], "O107": [-3.54, -2.43, -1.79], "O174": [1.46, -4.3, 1.25], "Si100": [-0.55, -4.58, -1.05], "Ge103": [2.44, 3.79, -0.58], "Si135": [1.12, -3.64, 2.69], "Si81": [-3.02, 0.85, -3.83], "H109": [5.07, 0.84, 0.05], "Si102": [-5.39, 0.39, -1.29], "O173": [4.79, -1.94, 2.63]}}, "other_routes_in_r²SCAN": ["Its top lies 0.02 eV over the given one's.", "Its top lies 0.17 eV over the given one's."], "run_times": ["r²SCAN relaxation in our DFT code (208 atoms): 57 s on 16 vCPUs (AMD EPYC).", "r²SCAN single point with a search for lower states in our DFT code, 2 runs (207 to 208 atoms): 113 to 369 s each on 16 vCPUs (AMD EPYC, Intel Xeon).", "sketches of the reaction's routes from a model of springs: 3 s on 2 vCPUs (Intel Xeon).", "searches for saddles and their ends with a learned potential, and not DFT (209 atoms): 31 s on one shared H100.", "r²SCAN single point in our DFT code, 3 runs (209 atoms): 40 to 75 s each on 16 vCPUs (AMD EPYC, Intel Xeon).", "r²SCAN relaxation of a reaction's end in our DFT code, 7 runs (207 to 209 atoms): 69 to 273 s each on 16 vCPUs (AMD EPYC, AMD EPYC 9755, Intel Xeon).", "r²SCAN elastic band in our DFT code, 3 runs (209 atoms): 689 to 1,050 s each on 16 vCPUs (AMD EPYC, Intel Xeon 6975P-C).", "r²SCAN single point with a search for lower states in our DFT code, 3 runs (209 atoms): 11 s each on one H100.", "HSE06 relaxation in our DFT code (208 atoms): 292 s on 16 vCPUs (AMD EPYC).", "HSE06 single point with a search for lower states in our DFT code (208 atoms): 31 s on one H200.", "HSE06 relaxation of a reaction's end in our DFT code, 2 runs (209 atoms): 14 to 15 s each on one H100.", "HSE06 elastic band in our DFT code (209 atoms): 93 s on one H100.", "HSE06 single point with a search for lower states in our DFT code, 4 runs (207 to 209 atoms): 34 to 35 s each on one H100.", "HSE06 relaxation of a reaction's end in our DFT code (207 atoms): 459 s on 16 vCPUs (AMD EPYC 9755).", "HISS single point with a search for lower states in our DFT code, 5 runs (207 to 209 atoms): 48 to 64 s each on one H100.", "RPBE single point with a search for lower states in our DFT code, 3 runs (209 atoms): 10 s each on one H100.", "RPBE single point with a search for lower states in our DFT code, 2 runs (207 to 208 atoms): 84 to 126 s each on 16 vCPUs (AMD EPYC, AMD EPYC 9755).", "r²SCAN+rVV10 single point with a search for lower states in our DFT code, 3 runs (209 atoms): 11 s each on one H100.", "r²SCAN+rVV10 single point with a search for lower states in our DFT code, 2 runs (207 to 208 atoms): 103 to 208 s each on 16 vCPUs (AMD EPYC, Intel Xeon).", "r²SCAN displacements of hydrogen in our DFT code, 3 runs (209 atoms): 206 to 308 s each on 16 vCPUs (AMD EPYC 9755, Intel Xeon 6975P-C)."]}